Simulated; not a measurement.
{"formula": "LaTaON2", "space_group": "Fmmm", "property": "Seebeck coefficient against doping and temperature", "of": {"carriers": "electrons"}, "method": {"name": "Boltzmann equation at a constant relaxation time, on HSE06's bands with spin–orbit coupling, as our own script fitted them to its levels and r²SCAN's", "program": "The DFT code and BoltzTraP2 26.3.1", "known_error": "In our tests on 16 doped crystals with gaps under 1 eV in r²SCAN, it missed 66 measured coefficients by 20 μV/K in the median, and nine in ten by under 70."}, "notes": ["BoltzTraP2 interpolated the bands from 611 k-points that symmetry leaves distinct, and misses further points near the edges by about 1 meV.", "Each mass is that of one parabolic band with as many electrons and the same conductivity or Seebeck coefficient.", "The values without an axis are for grains of all orientations side by side.", "While one sign of carrier conducts, the coefficient depends on how the relaxation time changes with energy, and not on its length. The second set of values has scattering in proportion to the density of states, which in doped crystals missed measurements by more, nearly always falling short, and sometimes had the wrong sign.", "The highest power factor is sought among the dopings of 10¹⁷ to 10²¹ per cm³ that give the coefficient the carriers' own sign, and leave the Fermi level within 0.5 eV of the gap.", "Doping only moves the Fermi level in the static crystal's bands, which is crude at 10²¹ per cm³. Phonon drag and polarons are left out, and whether the crystal can be so doped or so heated isn't calculated."], "caution": "Some of these results are doubtful; see the notes after them.", "structure": {"cell": {"a": 7.911, "b": 8.031, "c": 8.268}, "sites": [["La", "8i", 0, 0, 0.2459], ["Ta", "8e", 0.25, 0.25, 0], ["O", "8h", 0, 0.3103, 0], ["N", "8f", 0.25, 0.25, 0.25], ["N", "8g", 0.1901, 0, 0]], "relaxed_in": "r²SCAN", "starting_structure": "a calculated one from the Materials Project"}, "values": {"net_doping_per_cm3": [1e+18, 1e+19, 1e+20, 1e+21], "seebeck_coefficient_microvolt_per_K": {"300 K": [-513, -318, -144, -36], "600 K": [-608, -410, -220, -72], "900 K": [-662, -464, -270, -105]}, "seebeck_coefficient_with_scattering_by_density_of_states_microvolt_per_K": {"300 K": [-445, -252, -94, -16], "600 K": [-546, -349, -165, -39], "900 K": [-603, -405, -214, -65]}, "seebeck_coefficient_by_axis_microvolt_per_K": {"a": {"300 K": [-645, -443, -218, -55], "600 K": [-688, -489, -285, -100], "900 K": [-726, -527, -327, -136]}, "b": {"300 K": [-496, -301, -127, -27], "600 K": [-586, -388, -199, -61], "900 K": [-640, -442, -249, -94]}, "c": {"300 K": [-524, -328, -153, -37], "600 K": [-617, -419, -227, -72], "900 K": [-667, -469, -274, -102]}}, "conductivity_over_relaxation_time_1e18_per_ohm_m_s": {"300 K": [0.084, 0.84, 8.3, 63], "600 K": [0.079, 0.78, 7.7, 62], "900 K": [0.072, 0.72, 7.1, 60]}, "conductivity_over_relaxation_time_by_axis_1e18_per_ohm_m_s": {"a": {"300 K": [0.008, 0.086, 1.4, 28], "600 K": [0.017, 0.17, 2.0, 29], "900 K": [0.022, 0.22, 2.4, 29]}, "b": {"300 K": [0.13, 1.3, 12, 63], "600 K": [0.11, 1.1, 9.8, 62], "900 K": [0.088, 0.88, 8.4, 60]}, "c": {"300 K": [0.11, 1.1, 12, 99], "600 K": [0.11, 1.1, 11, 96], "900 K": [0.11, 1.1, 11, 92]}}, "undoped_seebeck_coefficient_microvolt_per_K": {"900 K": -560}, "undoped_seebeck_coefficient_with_scattering_by_density_of_states_microvolt_per_K": {"900 K": -794}, "undoped_seebeck_coefficient_by_axis_microvolt_per_K": {"a": {"900 K": -774}, "b": {"900 K": -493}, "c": {"900 K": -577}}, "undoped_conductivity_over_relaxation_time_1e18_per_ohm_m_s": {"900 K": 0.00098}, "undoped_conductivity_over_relaxation_time_by_axis_1e18_per_ohm_m_s": {"a": {"900 K": 0.00027}, "b": {"900 K": 0.0012}, "c": {"900 K": 0.0014}}, "undoped_carriers_of_each_sign_per_cm3": {"900 K": 1.1e+16}, "fermi_level_above_the_conduction_band_bottom_eV": {"300 K": [-0.09, -0.02, 0.06, 0.27], "600 K": [-0.23, -0.11, 0.02, 0.26], "900 K": [-0.4, -0.22, -0.03, 0.24]}, "conductivity_mass_in_electron_masses": {"300 K": [0.34, 0.34, 0.34, 0.44], "600 K": [0.36, 0.36, 0.37, 0.46], "900 K": [0.39, 0.39, 0.4, 0.47]}, "seebeck_mass_in_electron_masses": {"300 K": [1.2, 1.2, 1.2, 1.2], "600 K": [1.2, 1.2, 1.2, 1.2], "900 K": [1.2, 1.2, 1.2, 1.3]}, "highest_power_factor_over_relaxation_time_1e10_W_per_m_K2_s": {"300 K": 17, "600 K": 42, "900 K": 71}, "doping_at_that_power_factor_per_cm3": {"300 K": 1e+20, "600 K": 3e+20, "900 K": 5e+20}, "seebeck_coefficient_at_that_power_factor_microvolt_per_K": {"300 K": -129, "600 K": -151, "900 K": -150}, "gap_of_these_bands_eV": 1.6}, "ground_state": {"method": "r²SCAN", "program": "dft", "energy_above_hull_meV_per_atom": 50, "magnetic_order": "none"}, "notes_on_the_results": {"notes": ["The bands are r²SCAN's, corrected by a fit to HSE06's own levels at 57 k-points. Near the edges the fit misses a point that is left out of it by about 5 meV, on average.", "The bands have a gap of 1.60 eV, against a gap of 0.98 eV in r²SCAN with spin–orbit coupling. HSE06 places f bands only roughly, so these results would be unreliable if the narrow f bands of La lay near a band edge, which this calculation doesn't tell.", "Within 0.3 eV of their bottom, the conduction bands have minima at Γ (one valley), at the zone-boundary point k = (0, 1, 0) (one valley, 0.06 eV higher) and at Γ (one valley, 0.21 eV higher). Here k is in the reciprocal axes of the conventional cell. Valleys with a barrier of under 15 meV between them count as one.", "The undoped values hang on the gap, and the coefficient above all on the assumption that electrons and holes have the same relaxation time. At 900 K they hold only for a perfect crystal, since a real one's defects can outnumber so few carriers. At 900 K the coefficient can be tens of μV/K off, since the sums count no state over 18 kT from the Fermi level. At 300 and 600 K the gap is too wide for the sums to give them.", "The remaining notes are on the crystal's structure and ground state.", "The crystal's relaxation began in space group C2/m with 10 atoms in the primitive cell, and ended within 0.03 Å of the higher symmetry of space group Fmmm.", "The crystal lies 50 meV per atom above another structure of this formula, one from OQMD in space group P1.", "At its size, the gap in r²SCAN is typically 20 to 40% too narrow, by our tests, and can be under half the real one."]}, "run_times": {"this_property": ["r²SCAN+SOC single point with band energies, 8 runs (10 atoms, 4×4×4 k-mesh): from 9 s (bands at 14 k-points) to 25 s (bands at 143 k-points) on 16 vCPUs (AMD EPYC), summing to 2.4 min.", "Gaussian-process model of a hybrid's correction to the bands, 3 runs: 2 s each on 4 vCPUs (Intel Xeon), summing to 6 s.", "HSE06+SOC single point with band energies, 2 runs (10 atoms, 36 k-points, light settings): 55 s (bands at 19 k-points) and 67 s (bands at 24 k-points) on 16 vCPUs (AMD EPYC).", "BoltzTraP2, band interpolation and Boltzmann transport (10 atoms, 8 bands, 611 irreducible k-points): 8 s on 4 vCPUs (Intel Xeon).", "BoltzTraP2, band interpolation and search for valleys (10 atoms, 8 bands, 611 irreducible k-points): 5 s on 4 vCPUs (Intel Xeon).", "Together these used 72 vCPU-minutes."]}}